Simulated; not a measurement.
{"formula": "Ba3In4", "space_group": "Immm", "property": "Bader charges", "method": {"name": "r²SCAN, with Bader's analysis of the density", "program": "our DFT code", "known_error": "In our tests on over 100 crystals, our DFT code's and VASP's mean charges of an element differed by 0.01 e in the median, and by about 0.3 e at most, in perchlorates, where our DFT code's match a calculation with all the electrons."}, "notes": ["Sites are numbered by element in the order of the structure's list, and are given only where an element's atoms differ by 0.05 e or more.", "A Bader charge is not an oxidation state: in a salt it's usually smaller, and in an alloy it also counts how the atoms share the space.", "Our own script averages the atoms' charges, and gives any maximum of the density on a bond between two like atoms of a non-metal or metalloid to those atoms.", "Electrons between the atoms, as in an electride, count as an atom's unless the density has a maximum there."], "caution": "The crystal's structure or ground state is in some doubt; see the notes after the results.", "values": {"mean_charges_e": {"Ba": 1.21, "In": -0.9}, "charges_of_unlike_sites_e": {"Ba1": 1.27, "Ba2": 1.17, "In1": -0.72, "In2": -1.09}, "mean_basin_volumes_Å3": {"Ba": 33.8, "In": 43.5}}, "structure": {"cell": {"a": 4.974, "b": 4.969, "c": 22.271}, "sites": [["Ba", "2a", 0, 0, 0], ["Ba", "4j", 0.5, 0, 0.316], ["In", "4i", 0, 0, 0.4355], ["In", "4j", 0.5, 0, 0.1377]], "relaxed_in": "r²SCAN", "starting_structure": "a calculated one from the Alexandria database"}, "ground_state": {"method": "r²SCAN", "program": "our DFT code", "energy_above_hull_meV_per_atom": 29, "magnetic_order": "antiferromagnetic", "kind_of_order_is_decided_in_this_method": false}, "notes_on_the_results": {"notes": ["The remaining notes are on the crystal's structure and ground state.", "Only some starts reach its moments, and DFT often gives such a metal moments that the real one lacks, so this one's may not be real."]}, "run_times": {"this_property": ["Our DFT code, r²SCAN single point with Bader charges (14 atoms, 200 k-points, spin-polarised): 98 s on 16 vCPUs (AMD EPYC)."]}}